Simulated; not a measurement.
{"formula": "Sc2Mo3O12", "space_group": "Pbcn", "property": "Seebeck coefficient against doping and temperature", "of": {"carriers": "electrons"}, "method": {"name": "Boltzmann equation at a constant relaxation time, on r²SCAN's bands with spin–orbit coupling", "program": "The DFT code and BoltzTraP2 26.3.1", "known_error": "In our only tests with gaps over 1 eV in r²SCAN, on three oxides and TiCoSb, whose gaps reach 2.2 eV, it fell short of all 14 measured coefficients, typically by a third. Our checks add no k-points between the lines that a note describes, so a value can occasionally be off by several times what they show, above all where many bands cross near an edge, as in a supercell."}, "notes": ["Each mass is that of one parabolic band with as many electrons and the same conductivity or Seebeck coefficient.", "The values without an axis are for grains of all orientations side by side.", "While one sign of carrier conducts, the coefficient depends on how the relaxation time changes with energy, and not on its length. The second set of values has scattering in proportion to the density of states, which in doped crystals missed measurements by more, nearly always falling short, and sometimes had the wrong sign.", "The highest power factor is sought among the dopings of 10¹⁷ to 10²¹ per cm³ that give the coefficient the carriers' own sign, and leave the Fermi level within 0.5 eV of the gap.", "Doping only moves the Fermi level in the static crystal's bands, which is crude at 10²¹ per cm³. Phonon drag and polarons are left out, and whether the crystal can be so doped or so heated isn't calculated.", "The remaining notes are on the crystal's structure and ground state.", "In a wide-gap oxide of Ti, V, Nb, Ta, Mo or W, the gap in r²SCAN is typically 0 to 15% below the measured edge of absorption, by our tests."], "structure": {"cell": {"a": 13.296, "b": 9.591, "c": 9.686}, "sites": [["Sc", "8d", 0.119, 0.2492, 0.0349], ["Mo", "4c", 0, 0.9753, 0.25], ["Mo", "8d", 0.1447, 0.3968, 0.3804], ["O", "8d", 0.0275, 0.3231, 0.4225], ["O", "8d", 0.0592, 0.13, 0.8749], ["O", "8d", 0.0909, 0.0824, 0.1706], ["O", "8d", 0.1402, 0.4216, 0.9074], ["O", "8d", 0.1709, 0.3638, 0.2049], ["O", "8d", 0.2386, 0.3226, 0.4859]], "relaxed_in": "r²SCAN", "starting_structure": "a calculated one from the Materials Project"}, "values": {"net_doping_per_cm3": [1e+18, 1e+19, 1e+20, 1e+21], "seebeck_coefficient_microvolt_per_K": {"300 K": [-612, -414, -218, -59], "600 K": [-690, -491, -294, -111], "900 K": [-737, -539, -341, -150]}, "seebeck_coefficient_with_scattering_by_density_of_states_microvolt_per_K": {"300 K": [-582, -384, -187, 7], "600 K": [-642, -444, -245, -49], "900 K": [-688, -490, -291, -95]}, "seebeck_coefficient_by_axis_microvolt_per_K": {"a": {"300 K": [-694, -500, -340, -172], "600 K": [-807, -609, -410, -195], "900 K": [-815, -616, -417, -210]}, "b": {"300 K": [-610, -412, -215, -44], "600 K": [-679, -481, -283, -96], "900 K": [-726, -528, -330, -139]}, "c": {"300 K": [-610, -412, -215, -48], "600 K": [-681, -483, -286, -100], "900 K": [-728, -530, -332, -140]}}, "conductivity_over_relaxation_time_1e18_per_ohm_m_s": {"300 K": [0.017, 0.17, 1.7, 12], "600 K": [0.012, 0.12, 1.1, 8.2], "900 K": [0.0077, 0.077, 0.75, 6.0]}, "conductivity_over_relaxation_time_by_axis_1e18_per_ohm_m_s": {"a": {"300 K": [0.0014, 0.014, 0.14, 3.6], "600 K": [0.0026, 0.026, 0.27, 3.3], "900 K": [0.0027, 0.027, 0.27, 2.8]}, "b": {"300 K": [0.025, 0.25, 2.5, 16], "600 K": [0.016, 0.16, 1.6, 11], "900 K": [0.01, 0.1, 0.99, 7.6]}, "c": {"300 K": [0.025, 0.25, 2.4, 16], "600 K": [0.016, 0.16, 1.5, 11], "900 K": [0.01, 0.1, 0.99, 7.6]}}, "fermi_level_above_the_conduction_band_bottom_eV": {"300 K": [-0.13, -0.07, 0.0, 0.11], "600 K": [-0.31, -0.19, -0.07, 0.08], "900 K": [-0.53, -0.35, -0.17, 0.03]}, "conductivity_mass_in_electron_masses": {"300 K": [1.7, 1.7, 1.7, 2.4], "600 K": [2.4, 2.4, 2.5, 3.4], "900 K": [3.7, 3.7, 3.8, 4.7]}, "seebeck_mass_in_electron_masses": {"300 K": [2.5, 2.5, 2.4, 2.0], "600 K": [2.3, 2.3, 2.3, 2.0], "900 K": [2.2, 2.2, 2.2, 2.0]}, "highest_power_factor_over_relaxation_time_1e10_W_per_m_K2_s": {"300 K": 8.5, "600 K": 13, "900 K": 14}, "doping_at_that_power_factor_per_cm3": {"300 K": 2e+20, "600 K": 4e+20, "900 K": 6e+20}, "seebeck_coefficient_at_that_power_factor_microvolt_per_K": {"300 K": -166, "600 K": -184, "900 K": -190}, "gap_of_these_bands_eV": 4.05}, "ground_state": {"method": "r²SCAN", "program": "dft", "energy_above_hull_meV_per_atom": 0, "magnetic_order": "none"}, "notes_on_the_results": {"notes": ["The bands have a gap of 4.05 eV, against a gap of 4.05 eV without spin–orbit coupling.", "The sums count the calculated bands' states within 1.2 eV of the band edges, with BoltzTraP2's limit on the Fermi function's argument (fd._FD_XMAX) set to 60. For the second set, our script finds the mean squared velocity at each energy in bins of 0.005 meV, on up to eight randomly shifted k-meshes.", "BoltzTraP2 interpolated the bands from 225 k-points that symmetry leaves distinct, and misses further points near the edges by about 2 meV. The crystal's lattice planes lie up to 13.3 Å apart, so each k-point near a band edge was put on a line of 16 across the zone, at right angles to those planes. As a check, the sums were repeated with lines of half as many, and with a Fourier series that is smoother from one line to the next, each time with other random shifts. That changes the given tables of Seebeck coefficients and conductivities by 5% or less, with a coefficient's size taken as at least 86 μV/K and at most 500."]}, "run_times": {"this_property": ["r²SCAN+SOC single point with band energies, 3 runs (68 atoms, 8 k-points): from 88 s (bands at 12 k-points) to 3.2 min (bands at 39 k-points) on 16 vCPUs (AMD EPYC), summing to 7.8 min.", "r²SCAN+SOC single point with band energies, 3 runs (68 atoms, 8 k-points): from 8.6 min (bands at 58 k-points) to 18 min (bands at 57 k-points) on 16 vCPUs (Intel Xeon), summing to 38 min.", "BoltzTraP2, band interpolation and Boltzmann transport, 3 runs (68 atoms, 78 bands): from 32 s (125 irreducible k-points) to 42 s (225 irreducible k-points) on 4 vCPUs (Intel Xeon), summing to 1.9 min.", "Together these used 12 vCPU-hours."]}}